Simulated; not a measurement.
{"formula": "CoNb2O6", "space_group": "C2/m", "property": "electric field gradients and quadrupole couplings", "method": {"name": "r²SCAN+U (U = 2.3 eV on Co)", "program": "dft", "known_error": "In our tests on 74 crystals, none a known magnet or with a U, 83 quadrupole couplings lay typically 10% from the measured ones, but small ones can be far off, and in four salts with nearly degenerate d orbitals Fe's Mössbauer splittings were mostly 1.6 to 3 times too large."}, "notes": ["The gradients are for atoms at rest. Vzz is the tensor's principal value of largest size. A coupling is the size of eQVzz/h, for the isotope's tabulated quadrupole moment Q (Stone, IAEA, INDC(NDS)-0833, 2021). A site's number counts its element's sites in the structure's order.", "The gradients are those of the magnetic state, whose order, uneven filling of the orbitals or slight distortion can give a site a gradient or an asymmetry that the structure's symmetry forbids. Where it makes a site's atoms differ, the largest is given. An NQR line leaves out the hyperfine field of that order, which would split it.", "The remaining notes are on the crystal's structure and ground state.", "In our tests on oxides, the gap in r²SCAN with a U missed measured ones by 0.5 eV on average, and was about as often too wide as too narrow.", "r²SCAN+U can choose the wrong magnetic order, or give one to a crystal that really has none."], "caution": "Some of these results are doubtful; see the notes after them.", "values": {"sites": {"Co": {"Vzz_1e21_V_per_m2": 8.41, "asymmetry": 0.94, "isotope": "59Co", "quadrupole_coupling_size_MHz": 85.4, "highest_NQR_line_MHz": 16.6}, "Nb1": {"Vzz_1e21_V_per_m2": 12.2, "asymmetry": 0.88, "Vzz_axis": "along b (towards a neighbouring O)", "isotope": "93Nb", "quadrupole_coupling_size_MHz": 94.5, "highest_NQR_line_MHz": 14.7}, "Nb2": {"Vzz_1e21_V_per_m2": 5.86, "asymmetry": 0.37, "Vzz_axis": "along b", "isotope": "93Nb", "quadrupole_coupling_size_MHz": 45.3, "highest_NQR_line_MHz": 7.47}, "Nb3": {"Vzz_1e21_V_per_m2": -9.08, "asymmetry": 0.99, "isotope": "93Nb", "quadrupole_coupling_size_MHz": 70.3, "highest_NQR_line_MHz": 10.7}, "O1": {"Vzz_1e21_V_per_m2": -4.22, "asymmetry": 0.58, "isotope": "17O", "quadrupole_coupling_size_MHz": 2.61, "highest_NQR_line_MHz": 0.741}, "O2": {"Vzz_1e21_V_per_m2": 1.27, "asymmetry": 0.46, "isotope": "17O", "quadrupole_coupling_size_MHz": 0.788, "highest_NQR_line_MHz": 0.228}, "O3": {"Vzz_1e21_V_per_m2": 2.24, "asymmetry": 0.14, "isotope": "17O", "quadrupole_coupling_size_MHz": 1.39, "highest_NQR_line_MHz": 0.415}, "O4": {"Vzz_1e21_V_per_m2": 1.49, "asymmetry": 0.16, "isotope": "17O", "quadrupole_coupling_size_MHz": 0.922, "highest_NQR_line_MHz": 0.275}, "O5": {"Vzz_1e21_V_per_m2": -3.48, "asymmetry": 0.93, "isotope": "17O", "quadrupole_coupling_size_MHz": 2.15, "highest_NQR_line_MHz": 0.576}}}, "structure": {"cell": {"a": 9.055, "b": 6.736, "c": 7.344, "beta": 112.31}, "sites": [["Co", "4i", 0.3334, 0, 0.3306], ["Nb", "2a", 0, 0, 0], ["Nb", "2c", 0, 0, 0.5], ["Nb", "4i", 0.3342, 0, 0.8138], ["O", "4g", 0, 0.3057, 0], ["O", "4i", 0.0892, 0, 0.2912], ["O", "4i", 0.2209, 0, 0.02], ["O", "4i", 0.4333, 0, 0.638], ["O", "8j", 0.1676, 0.1896, 0.6605]], "relaxed_in": "r²SCAN+U (U = 2.3 eV on Co)", "starting_structure": "a calculated one from the Materials Project"}, "ground_state": {"method": "r²SCAN+U", "program": "dft", "energy_above_hull_meV_per_atom": 51, "magnetic_order": "antiferromagnetic"}, "notes_on_the_results": {"notes": ["By Löwdin's projections, Nb1's d orbitals hold 2.98 electrons, and dxy + dx²−y² − (dxz + dyz)/2 − dz² is +0.02, with z along the axis of Vzz; Nb2's d orbitals hold 2.98 electrons, and dxy + dx²−y² − (dxz + dyz)/2 − dz² is +0.08, with z along the axis of Vzz; Nb3's d orbitals hold 3.00 electrons, and dxy + dx²−y² − (dxz + dyz)/2 − dz² is −0.18, with z along the axis of Vzz. These counts move charge from anions to cations, so they compare only between sites with like neighbours, and to about 0.03 electron. A positive imbalance makes Vzz more positive, but uneven p orbitals, which aren't counted, often outweigh it.", "Where the asymmetry is near 1, Vzz's sign and axis say little.", "The remaining notes are on the crystal's structure and ground state.", "The crystal lies 51 meV per atom above another structure of this formula, a measured one (COD 8103680) in space group Pbcn.", "The electrons with a U may settle in several states, and this is the lowest that a search found in this cell."]}, "run_times": {"this_property": ["r²SCAN+U single point with electric field gradients (36 atoms, 96 k-points, spin-polarised): 2.1 min on 16 vCPUs (Intel Xeon).", "r²SCAN+U single point (36 atoms, 96 k-points, spin-polarised): 2.0 min on 16 vCPUs (AMD EPYC).", "Together these used 66 vCPU-minutes."]}}